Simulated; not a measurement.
{"formula": "NbV4Ga", "space_group": "Cmmm", "property": "Bader charges", "method": {"name": "r²SCAN, with Bader's analysis of the density", "program": "our DFT code", "known_error": "In our tests on over 100 crystals, our DFT code's and VASP's mean charges of an element differed by 0.01 e in the median, and by about 0.3 e at most, in perchlorates, where our DFT code's match a calculation with all the electrons."}, "notes": ["A Bader charge is not an oxidation state: in a salt it's usually smaller, and in an alloy it also counts how the atoms share the space.", "Our own script averages the atoms' charges, and gives any maximum of the density on a bond between two like atoms of a non-metal or metalloid to those atoms.", "Electrons between the atoms, as in an electride, count as an atom's unless the density has a maximum there.", "The remaining notes are on the crystal's structure and ground state.", "r²SCAN can give a metal moments that are too large, or that the real one lacks, and can choose the wrong order."], "caution": "The crystal's structure or ground state is in some doubt; see the notes after the results.", "structure": {"cell": {"a": 4.366, "b": 9.308, "c": 4.322}, "sites": [["Nb", "2a", 0, 0, 0], ["V", "4i", 0, 0.3232, 0], ["V", "4j", 0, 0.1726, 0.5], ["Ga", "2c", 0.5, 0, 0.5]], "relaxed_in": "r²SCAN", "starting_structure": "a calculated one from the Alexandria database"}, "values": {"mean_charges_e": {"Nb": -0.01, "V": 0.23, "Ga": -0.93}, "mean_basin_volumes_Å3": {"Nb": 17.6, "V": 13.1, "Ga": 17.8}}, "ground_state": {"method": "r²SCAN", "program": "our DFT code", "energy_above_hull_meV_per_atom": 95, "magnetic_order": "antiferromagnetic", "kind_of_order_is_decided_in_this_method": false}, "notes_on_the_results": {"notes": ["The remaining notes are on the crystal's structure and ground state.", "The magnetic order is undecided, since the lowest states are too close to rank with confidence."]}, "run_times": {"this_property": ["Our DFT code, r²SCAN single point with Bader charges (12 atoms, 576 k-points, spin-polarised): 36 s on 16 vCPUs (AMD EPYC)."]}}